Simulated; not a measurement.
{"material": "amorphous SiO₂/largely crystalline HfO₂ with an oxide layer of 75% Sr and 25% Ba", "family": "dipole layers between amorphous silica and largely crystalline hafnia", "design": {"dopant": "Ba", "codopant": "Sr", "share": 75}, "added_cations_1e14_per_cm2": {"Ba": 1.81, "Sr": 5.44}, "method": "Learned potentials made this structure. NEP89 quenched the two films, and PET-MAD relaxed them, and then, with every mass set to 25 u, melted the middle of the stack at 5000 K, held it at 3200 K for 4.5 ps, cooled it to 1400 K in 9 ps and then to 100 K, and relaxed it. r²SCAN at 500 eV (PAW, Γ point, dipole correction) then relaxed it for up to 12 steps, towards 0.12 eV/Å. Atoms tagged 0 stayed where the potentials put them, and those tagged 2 moved as one body. The undoped stacks' and crystalline oxides' values were calculated beforehand in the DFT code, with the same PAW files. A threshold shift is the vacuum step of a blank, which is the same stack with a layer of HfO₂, less this stack's.", "check_against_measurements": "This method missed its check: for six elements, differences between mean shifts were 0.32 V off, where 0.25 was allowed and predicting no change gives 0.44. That supports a large change's direction, and not its size. The other quantities are unchecked. No measured shift was compared for Ba. Measured with Sr alone, in other stacks: the most negative of five caps of unknown dose (Kirsch et al., Applied Physics Letters, 2008), whose shifts were 0.25 to 0.6 V in size (Sivasubramani et al., VLSI Symposium 2007).", "limits": "There is no silicon channel, gate metal or fixed charge, and the layer was put at the interface by hand. The potentials have no explicit long-range electrostatics. PET-MAD's energies favour large dipoles more than r²SCAN's do, so it probably exaggerates differences between layers. The slab's free faces can set its gap. The melt's height is fixed by an assumed volume for each oxide, which the added thickness mostly repeats.", "note": "This is one small glass. Its step scatters from glass to glass by 0.6 to 1.2 V, depending on the layer, so only the mean of many is a prediction. A state's shares are as the DFT code divides it among the atoms, and another division would give other shares.", "zero_of_the_shifts": "The blank only adds HfO₂ to HfO₂, which should shift nothing, yet its vacuum step lies 0.26 ± 0.05 V from that of the stack with no layer, for an unknown cause. So the zero of these shifts is unsure by about that much, and those from the blank were mostly more negative than the measured ones.", "threshold_shift_of_all_cells_V": {"mean": -1.08, "standard_error": 0.088, "cells": 127, "mean_from_the_stack_with_no_layer": -0.823}, "r2SCAN": {"vacuum_step_hafnia_less_silica_eV": -0.38, "slab_gap_eV": 3.244, "highest_filled_state_shares": {"O": 0.88, "Si": 0.0, "Hf": 0.02, "Sr": 0.03, "Ba": 0.07}, "lowest_empty_state_shares": {"O": 0.66, "Si": 0.24, "Hf": 0.01, "Sr": 0.07, "Ba": 0.03}, "threshold_shift_V": -0.959, "largest_force_left_eV_per_angstrom": 0.115, "dopants": {"Ba": {"effective_coordination_number": 4.34, "oxygen_bond_angstrom": 2.658, "share_of_its_oxygens_on_Si": 0.33, "share_of_its_oxygens_on_Hf": 0.56}, "Sr": {"effective_coordination_number": 5.06, "oxygen_bond_angstrom": 2.515, "share_of_its_oxygens_on_Si": 0.42, "share_of_its_oxygens_on_Hf": 0.58}}, "Si_O_Si_bridges": 44, "oxygens_on_one_Si": 8, "O_O_bonds": 0}, "structure_from_the_learned_potentials": {"cell_angstrom": [10.5, 10.5, 30.0], "elements": "O Si O O O O Si O O O Si O O O Si O O Si O Si O Si O O O Si O Si Si O Si Si O O O O Si O O O O O Si O O O O O Si Si Si Si O O O O O O O O Si O O Si Si Si O O Si O Si O Hf O O O Hf Hf Hf O O O Hf Hf O O O Hf Hf O O Hf O O O O Hf O O Hf Hf Hf O O O O O O Hf O Hf O O O O O Hf O Hf Hf O Hf O Hf O O O O O O Hf O Hf O O O O O Hf Hf O O O O Sr O Sr O O Ba O O Sr Sr Ba Sr O Sr O O", "tags": "1010111101100101101110101000101111011100001000010010101001000001011011002222222111221221121211111221122211222111212121212121212122112212121112111111111111111111", "positions_angstrom": [[0.236, 7.111, 14.395], [9.276, 6.598, 9.066], [2.351, 9.338, 11.506], [2.996, 5.014, 5.349], [8.528, 2.813, 10.951], [8.156, 8.452, 12.334], [10.12, 3.204, 15.337], [8.574, 0.08, 10.842], [1.563, 6.036, 7.08], [8.569, 6.388, 10.478], [1.378, 10.424, 12.263], [9.256, 2.443, 7.634], [2.486, 1.594, 9.073], [8.21, 0.439, 13.438], [8.118, 1.306, 7.522], [6.346, 1.554, 11.25], [5.18, 5.243, 10.155], [5.619, 5.34, 8.62], [3.782, 1.524, 11.393], [3.778, 9.162, 10.75], [1.208, 5.477, 12.461], [3.418, 9.474, 7.603], [0.354, 1.988, 14.515], [8.483, 7.932, 8.548], [2.496, 3.382, 13.718], [4.455, 5.193, 6.052], [5.246, 6.572, 5.69], [1.819, 4.564, 6.416], [5.134, 0.902, 12.091], [4.248, 5.209, 7.71], [2.484, 4.426, 12.5], [2.444, 1.971, 10.641], [8.486, 6.124, 16.206], [10.276, 4.441, 14.289], [0.328, 7.123, 9.012], [4.112, 7.523, 10.773], [8.841, 10.01, 12.339], [2.401, 3.581, 11.09], [0.644, 3.569, 8.921], [4.739, 2.2, 7.766], [10.146, 8.079, 6.638], [4.772, 8.794, 7.027], [8.009, 6.919, 11.891], [6.522, 4.073, 8.101], [7.016, 1.912, 6.488], [3.622, 9.763, 9.206], [6.17, 6.789, 8.148], [3.833, 5.404, 12.359], [5.922, 2.996, 7.01], [5.887, 7.631, 6.774], [7.804, 1.5, 10.484], [8.675, 8.676, 7.122], [10.458, 9.729, 12.526], [8.685, 10.321, 7.171], [1.18, 1.214, 11.287], [0.257, 4.085, 6.313], [2.465, 3.141, 6.938], [8.531, 2.958, 15.523], [2.119, 8.528, 7.456], [7.323, 1.287, 8.937], [10.026, 3.853, 7.767], [3.101, 0.407, 6.87], [5.366, 3.873, 5.75], [4.896, 6.24, 11.418], [0.922, 7.451, 7.519], [10.414, 5.82, 13.518], [8.897, 5.994, 12.881], [9.201, 5.213, 8.167], [1.984, 1.894, 14.447], [6.362, 6.586, 12.075], [3.167, 1.871, 7.618], [7.318, 8.254, 6.284], [9.724, 2.39, 23.121], [8.369, 9.394, 24.582], [3.118, 5.89, 24.592], [8.369, 5.89, 24.583], [9.737, 5.889, 23.115], [7.067, 4.138, 24.221], [9.736, 9.391, 23.113], [9.234, 5.874, 20.932], [4.976, 9.806, 11.618], [4.211, 9.365, 21.058], [1.822, 7.64, 24.222], [7.074, 7.641, 24.213], [8.339, 8.837, 15.982], [8.31, 0.654, 22.632], [5.919, 2.392, 24.65], [7.234, 4.539, 16.294], [9.882, 7.609, 16.178], [3.06, 4.132, 22.641], [1.373, 4.62, 19.54], [1.814, 0.642, 24.229], [6.612, 6.966, 19.87], [9.678, 9.332, 21.023], [2.144, 9.769, 19.541], [5.458, 9.183, 15.967], [8.209, 7.792, 20.571], [0.666, 2.39, 24.651], [5.589, 4.138, 22.837], [5.554, 2.58, 18.91], [2.914, 3.904, 20.527], [4.484, 5.89, 23.119], [0.341, 4.138, 22.838], [5.929, 5.895, 24.641], [6.217, 2.887, 17.117], [9.482, 2.425, 21.009], [3.073, 7.642, 22.637], [5.588, 0.644, 22.837], [4.472, 2.392, 23.128], [2.006, 2.117, 20.271], [3.382, 0.655, 20.419], [3.905, 5.891, 20.892], [5.93, 9.389, 24.643], [0.634, 9.024, 17.095], [5.599, 7.642, 22.825], [5.884, 5.88, 17.222], [7.067, 0.643, 24.22], [7.283, 2.027, 19.785], [4.484, 9.392, 23.121], [0.282, 9.178, 19.004], [3.11, 2.393, 24.61], [3.028, 7.82, 20.399], [8.311, 4.131, 22.633], [8.195, 3.967, 20.475], [0.677, 5.894, 24.646], [0.651, 6.283, 17.228], [3.118, 9.393, 24.593], [7.251, 9.54, 20.081], [0.34, 0.645, 22.838], [3.059, 0.654, 22.642], [5.2, 5.853, 19.074], [9.233, 7.714, 18.775], [1.816, 4.137, 24.228], [8.361, 2.392, 24.601], [1.122, 7.409, 19.931], [0.351, 7.641, 22.828], [4.001, 4.059, 18.788], [8.324, 7.642, 22.628], [8.454, 0.558, 20.474], [10.463, 5.896, 18.988], [9.662, 0.354, 18.9], [0.676, 9.388, 24.644], [3.977, 7.465, 18.719], [6.327, 4.327, 19.898], [0.25, 2.461, 18.706], [0.47, 3.496, 16.637], [6.694, 8.556, 17.857], [4.447, 2.429, 20.988], [2.751, 1.875, 15.823], [2.701, 4.63, 16.52], [4.467, 0.888, 18.757], [9.095, 4.354, 18.774], [6.642, 7.42, 14.815], [6.925, 0.574, 15.406], [3.228, 9.948, 16.656], [7.513, 3.05, 13.091], [6.482, 4.817, 14.593], [2.033, 5.291, 9.543], [2.169, 0.493, 13.586], [5.368, 1.253, 13.608]]}, "structure_after_r2SCAN": {"cell_angstrom": [10.5, 10.5, 30.0], "elements": "O Si O O O O Si O O O Si O O O Si O O Si O Si O Si O O O Si O Si Si O Si Si O O O O Si O O O O O Si O O O O O Si Si Si Si O O O O O O O O Si O O Si Si Si O O Si O Si O Hf O O O Hf Hf Hf O O O Hf Hf O O O Hf Hf O O Hf O O O O Hf O O Hf Hf Hf O O O O O O Hf O Hf O O O O O Hf O Hf Hf O Hf O Hf O O O O O O Hf O Hf O O O O O Hf Hf O O O O Sr O Sr O O Ba O O Sr Sr Ba Sr O Sr O O", "tags": "1010111101100101101110101000101111011100001000010010101001000001011011002222222111221221121211111221122211222111212121212121212122112212121112111111111111111111", "positions_angstrom": [[0.049, 6.722, 14.674], [9.276, 6.598, 9.066], [2.352, 9.164, 11.436], [2.996, 5.014, 5.349], [8.636, 2.596, 10.987], [8.223, 8.256, 12.348], [10.157, 2.799, 15.377], [8.526, -0.118, 10.827], [1.563, 6.036, 7.08], [8.586, 6.324, 10.476], [1.407, 10.258, 12.209], [9.256, 2.443, 7.634], [2.486, 1.594, 9.073], [8.256, 0.19, 13.467], [8.118, 1.306, 7.522], [6.395, 1.418, 11.301], [5.18, 5.17, 10.147], [5.619, 5.34, 8.62], [3.838, 1.436, 11.388], [3.792, 9.05, 10.705], [1.184, 5.26, 12.683], [3.418, 9.474, 7.603], [0.447, 1.704, 14.439], [8.483, 7.932, 8.548], [2.584, 3.156, 13.744], [4.455, 5.193, 6.052], [5.246, 6.572, 5.69], [1.819, 4.564, 6.416], [5.162, 0.744, 12.095], [4.248, 5.209, 7.71], [2.49, 4.265, 12.582], [2.486, 1.883, 10.661], [8.446, 5.461, 16.466], [10.089, 4.067, 14.331], [0.328, 7.123, 9.012], [4.118, 7.404, 10.733], [8.858, 9.801, 12.318], [2.392, 3.483, 11.133], [0.644, 3.569, 8.921], [4.739, 2.2, 7.766], [10.146, 8.079, 6.638], [4.772, 8.794, 7.027], [8.023, 6.734, 11.942], [6.522, 4.073, 8.101], [7.016, 1.912, 6.488], [3.622, 9.763, 9.206], [6.17, 6.789, 8.148], [3.807, 5.301, 12.363], [5.922, 2.996, 7.01], [5.887, 7.631, 6.774], [7.83, 1.348, 10.495], [8.675, 8.676, 7.122], [10.489, 9.566, 12.455], [8.685, 10.321, 7.171], [1.236, 1.078, 11.276], [0.257, 4.085, 6.313], [2.465, 3.141, 6.938], [8.607, 2.402, 15.612], [2.119, 8.528, 7.456], [7.323, 1.287, 8.937], [10.026, 3.853, 7.767], [3.101, 0.407, 6.87], [5.366, 3.873, 5.75], [4.896, 6.133, 11.437], [0.922, 7.451, 7.519], [10.32, 5.506, 13.683], [8.884, 5.747, 12.89], [9.201, 5.213, 8.167], [2.076, 1.647, 14.415], [6.365, 6.428, 12.101], [3.167, 1.871, 7.618], [7.318, 8.254, 6.284], [9.875, 1.697, 23.231], [8.52, 8.7, 24.692], [3.269, 5.196, 24.702], [8.519, 5.196, 24.693], [9.888, 5.195, 23.225], [7.218, 3.444, 24.331], [9.887, 8.698, 23.223], [9.354, 5.201, 21.04], [4.994, 9.676, 11.56], [4.392, 8.667, 21.153], [1.973, 6.946, 24.332], [7.224, 6.947, 24.323], [8.142, 8.239, 16.374], [8.461, -0.04, 22.741], [6.07, 1.698, 24.76], [7.24, 3.862, 16.401], [9.721, 7.057, 16.54], [3.211, 3.439, 22.75], [1.581, 3.956, 19.565], [1.965, -0.052, 24.339], [6.77, 6.394, 19.748], [9.838, 8.639, 21.127], [2.32, 9.074, 19.669], [5.254, 8.689, 16.062], [8.325, 7.138, 20.637], [0.817, 1.697, 24.761], [5.74, 3.444, 22.947], [5.717, 1.896, 19.046], [3.058, 3.202, 20.623], [4.635, 5.197, 23.229], [0.492, 3.444, 22.948], [6.08, 5.202, 24.751], [6.37, 2.111, 17.236], [9.669, 1.752, 21.126], [3.224, 6.949, 22.747], [5.739, -0.049, 22.947], [4.623, 1.698, 23.238], [2.174, 1.421, 20.297], [3.541, -0.042, 20.534], [4.081, 5.2, 20.993], [6.081, 8.695, 24.753], [0.652, 8.458, 17.239], [5.75, 6.948, 22.935], [5.72, 5.062, 17.238], [7.218, -0.051, 24.33], [7.438, 1.354, 19.94], [4.635, 8.698, 23.231], [0.445, 8.526, 19.174], [3.261, 1.7, 24.72], [3.168, 7.126, 20.537], [8.462, 3.438, 22.743], [8.37, 3.285, 20.594], [0.828, 5.2, 24.756], [0.706, 5.708, 17.366], [3.269, 8.7, 24.703], [7.39, 8.914, 20.333], [0.491, -0.049, 22.948], [3.21, -0.04, 22.752], [5.346, 5.178, 19.169], [9.419, 7.056, 18.899], [1.966, 3.444, 24.338], [8.512, 1.698, 24.71], [1.28, 6.724, 20.082], [0.502, 6.947, 22.938], [4.164, 3.333, 18.918], [8.475, 6.949, 22.738], [8.656, -0.085, 20.615], [10.619, 5.231, 19.126], [9.876, -0.271, 19.07], [0.827, 8.694, 24.754], [4.111, 6.8, 18.846], [6.523, 3.684, 19.953], [0.402, 1.826, 18.7], [0.541, 3.023, 16.662], [6.058, 8.447, 18.34], [4.598, 1.734, 21.092], [2.816, 1.539, 15.804], [2.813, 4.16, 16.726], [4.714, 0.12, 18.893], [9.293, 3.653, 18.919], [6.522, 6.779, 15.285], [6.87, 0.03, 15.425], [3.014, 9.52, 16.41], [7.691, 2.698, 13.178], [6.549, 4.243, 14.694], [2.013, 5.263, 9.637], [2.258, 0.255, 13.526], [5.371, 0.942, 13.64]]}, "run_times": ["melt and quench of 2 cells with the learned potential PET-MAD, 64 runs (160 atoms): 2,636 to 7,212 s each on 4 vCPUs (AMD EPYC, Intel Xeon).", "r²SCAN relaxation, 127 runs (160 atoms): 93 to 1,221 s each on 16 vCPUs (AMD EPYC, Intel Xeon).", "HSE06 single point, 4 runs (160 atoms): 686 to 1,504 s each on 16 vCPUs (AMD EPYC, Intel Xeon)."]}